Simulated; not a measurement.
{"series": "Capture at the (+1/0) level of Al_Zn in wurtzite ZnO, alone and with a neighbouring defect", "what_changes": "the neighbour", "about": "These values are gathered from the members' own records, and the series may have further members that aren't given here. A pair of members is compared in the methods that have both. The methods disagree on it if two put it in opposite orders, each by more than any stated margin, and it's otherwise too close to tell if one is within that margin. Signs are counted likewise. A percentage is null where the mean size is within the margin. Agreement between methods doesn't show that they're right.", "quantities": [{"quantity": "the level above the valence band, in eV", "methods_and_checks": ["DFT, in supercells of 120 to 224 sites, with the screened hybrid HSE06, r²SCAN with 1/ε∞ of exact exchange (DD-r²SCAN), the middle-range hybrid HISS and plain r²SCAN. Each has its own band edges and its own curves, along the line between the two charges' minima. A small v is a vacancy. HSE06's levels passed their lab check, missing 55 measured ones, mostly in Si, Ge and GaN, by 0.13 eV on average (10% of the gap), while HISS's and r²SCAN's failed it. HSE06's differences within a host missed by 0.14 eV, nearly their own mean size, its only three in oxides were about 0.4 eV too shallow, and no gate oxide or silicon nitride was checked."], "members": [{"member": "Al_Zn–v_Zn", "note": "Its own record has further notes. It's outside the gap in r²SCAN.", "HSE06": 0.45, "DD-r²SCAN": 0.96, "HISS": 0.97}, {"member": "Al_Zn–N_O", "note": "Its own record has further notes. It's outside the gap in r²SCAN.", "HSE06": 0.62, "DD-r²SCAN": 1.15, "HISS": 1.19, "r²SCAN": -0.05}, {"member": "Al_Zn–Cu_Zn", "note": "Its own record has further notes.", "HSE06": 2.32, "DD-r²SCAN": 2.93, "HISS": 2.78}, {"member": "Ag_Zn–Al_Zn", "HSE06": 0.73, "DD-r²SCAN": 1.09, "HISS": 1.06}]}, {"quantity": "the mean of the two charges' relaxation energies, in eV", "methods_and_checks": ["DFT, in supercells of 120 to 224 sites, with the screened hybrid HSE06, r²SCAN with 1/ε∞ of exact exchange (DD-r²SCAN), the middle-range hybrid HISS and plain r²SCAN. Each has its own band edges and its own curves, along the line between the two charges' minima. A small v is a vacancy. These missed their lab check: 20 in HSE06, mostly in GaN, were too large by 0.17 eV on average (53% of their mean), as an offset and not a factor, though changes within a host were good to 28%."], "members": [{"member": "Al_Zn–v_Zn", "note": "Its own record has further notes.", "HSE06": 0.65, "DD-r²SCAN": 0.86}, {"member": "Al_Zn–N_O", "note": "Its own record has further notes. r²SCAN's rests on an extended curve.", "HSE06": 0.77, "DD-r²SCAN": 0.89, "HISS": 1.02, "r²SCAN": 0.43}, {"member": "Al_Zn–Cu_Zn", "note": "Its own record has further notes.", "HSE06": 0.87, "DD-r²SCAN": 0.93, "HISS": 0.99}, {"member": "Ag_Zn–Al_Zn", "note": "r²SCAN's rests on an extended curve.", "HSE06": 0.73, "DD-r²SCAN": 0.77, "HISS": 0.88, "r²SCAN": 0.49}]}, {"quantity": "the classical barrier to capturing an electron, in eV, where the level is in the gap and the curves give one under 2.5", "methods_and_checks": ["DFT, in supercells of 120 to 224 sites, with the screened hybrid HSE06, r²SCAN with 1/ε∞ of exact exchange (DD-r²SCAN), the middle-range hybrid HISS and plain r²SCAN. Each has its own band edges and its own curves, along the line between the two charges' minima. A small v is a vacancy. These missed their lab check: half of 16 in HSE06 were 0.12 to 2.3 eV where the measured activation energy is under 0.09, so a high one doesn't show that the real capture is slow."], "members": [{"member": "Al_Zn–v_Zn", "note": "Its own record has further notes. HSE06's is 0.6 to 1.0, by where the extension begins. DD-r²SCAN's and HISS's rest on an extended curve. In HSE06 the range of the electron's barrier includes an extension from a point at which two orbitals seem to mix, which tends to be too high."}, {"member": "Al_Zn–N_O", "note": "Its own record has further notes."}, {"member": "Al_Zn–Cu_Zn", "note": "Its own record has further notes.", "DD-r²SCAN": 0.07, "HISS": 0.02}, {"member": "Ag_Zn–Al_Zn"}]}, {"quantity": "the classical barrier to capturing a hole, in eV, where the level is in the gap and the curves give one under 2.5", "methods_and_checks": ["DFT, in supercells of 120 to 224 sites, with the screened hybrid HSE06, r²SCAN with 1/ε∞ of exact exchange (DD-r²SCAN), the middle-range hybrid HISS and plain r²SCAN. Each has its own band edges and its own curves, along the line between the two charges' minima. A small v is a vacancy. These missed their lab check: half of 16 in HSE06 were 0.12 to 2.3 eV where the measured activation energy is under 0.09, so a high one doesn't show that the real capture is slow."], "members": [{"member": "Al_Zn–v_Zn", "note": "Its own record has further notes. DD-r²SCAN's and HISS's rest on an extended curve.", "HSE06": 0.01, "DD-r²SCAN": 0.01, "HISS": 0.0}, {"member": "Al_Zn–N_O", "note": "Its own record has further notes. DD-r²SCAN's and HISS's rest on an extended curve.", "HSE06": 0.0, "DD-r²SCAN": 0.06, "HISS": 0.03}, {"member": "Al_Zn–Cu_Zn", "note": "Its own record has further notes. HSE06's, DD-r²SCAN's and HISS's rest on an extended curve."}, {"member": "Ag_Zn–Al_Zn", "note": "HSE06's, DD-r²SCAN's, HISS's and r²SCAN's rest on an extended curve.", "HSE06": 0.0, "DD-r²SCAN": 0.06, "HISS": 0.02, "r²SCAN": 0.06}]}]}